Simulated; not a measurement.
{"series": "Crystals of Al and Cu", "what_changes": "the composition, and with it the structure", "about": "These values are gathered from the members' own records, and the series may have further members that aren't given here. A pair of members is compared in the methods that have both. The methods disagree on it if two put it in opposite orders, each by more than any stated margin, and it's otherwise too close to tell if one is within that margin. Signs are counted likewise. A percentage is null where the mean size is within the margin. Agreement between methods doesn't show that they're right.", "quantities": [{"quantity": "the static energy of formation from the elements, in eV an atom", "methods_and_checks": ["Plane-wave PAW DFT, with no Hubbard U or spin–orbit coupling. rev-vdW-DF2 made the structures, and the other functionals are single points on those. Each energy had a search for lower electronic states, and is extrapolated to no smearing. optB88-vdW is close kin to rev-vdW-DF2, so their agreement shows little, and RPBE has no dispersion, which leaves layered and molecular crystals strained or unbound. Against 26 measured enthalpies of formation of silicides and aluminides, the mean absolute error was 0.032 eV an atom (5.9% of the mean size) in rev-vdW-DF2, 0.046 (8.6%) in r²SCAN+rVV10, 0.049 (9.1%) in optB88-vdW and 0.026 (4.8%) in RPBE. In rev-vdW-DF2, 226 differences between them of over 0.1 eV an atom (0.29 on average) were 15% off, and 100% had the right sign. So rev-vdW-DF2 met our pass mark (0.07 eV an atom and 15%, with differences under 50% off and 85% right in sign). Other solids weren't checked."], "members": [{"member": "CuAl2 in I4/mcm (140)", "rev-vdW-DF2": -0.166, "r²SCAN+rVV10": -0.157, "optB88-vdW": -0.169, "RPBE": -0.155}, {"member": "Cu2Al3 in P-3m1 (164)", "rev-vdW-DF2": -0.168, "r²SCAN+rVV10": -0.188, "optB88-vdW": -0.182, "RPBE": -0.155}, {"member": "CuAl in C2/m (12)", "rev-vdW-DF2": -0.222, "r²SCAN+rVV10": -0.236, "optB88-vdW": -0.226, "RPBE": -0.211}, {"member": "Cu9Al4 in P-43m (215)", "rev-vdW-DF2": -0.212, "r²SCAN+rVV10": -0.229, "optB88-vdW": -0.205, "RPBE": -0.209}, {"member": "Cu3Al in Pmmn (59)", "rev-vdW-DF2": -0.189, "r²SCAN+rVV10": -0.203, "optB88-vdW": -0.183, "RPBE": -0.186}, {"member": "Cu4Al in P2_13 (198)", "rev-vdW-DF2": -0.115, "r²SCAN+rVV10": -0.121, "optB88-vdW": -0.116, "RPBE": -0.12}], "agreement": {"margin": 0.01, "all methods": {"on_each_member's_sign": {"agree": 6, "disagree": 0}, "on_each_pair's_order": {"agree": 12, "disagree": 0, "too_close_to_tell": 3}}, "r²SCAN+rVV10 against rev-vdW-DF2": {"on_each_member's_sign": {"agree": 6, "disagree": 0}, "on_each_pair's_order": {"agree": 13, "disagree": 0, "too_close_to_tell": 2}, "mean_difference": -0.0103, "mean_absolute_difference_as_percent_of_the_mean_size": 7.5, "mean_absolute_difference_in_changes_between_members_as_percent_of_their_mean_size": 25.6}, "optB88-vdW against rev-vdW-DF2": {"on_each_member's_sign": {"agree": 6, "disagree": 0}, "on_each_pair's_order": {"agree": 12, "disagree": 0, "too_close_to_tell": 3}, "mean_difference": -0.0015, "mean_absolute_difference_as_percent_of_the_mean_size": 3.3, "mean_absolute_difference_in_changes_between_members_as_percent_of_their_mean_size": 19.7}, "RPBE against rev-vdW-DF2": {"on_each_member's_sign": {"agree": 6, "disagree": 0}, "on_each_pair's_order": {"agree": 13, "disagree": 0, "too_close_to_tell": 2}, "mean_difference": 0.006, "mean_absolute_difference_as_percent_of_the_mean_size": 4.3, "mean_absolute_difference_in_changes_between_members_as_percent_of_their_mean_size": 17.6}}}]}